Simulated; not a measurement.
{"formula": "Cs3CdCl5", "space_group": "I4/mcm", "property": "spin–orbit splittings at the band edges", "method": {"name": "r²SCAN with spin–orbit coupling", "program": "dft", "known_error": "In our tests on 11 semiconductors with no atom heavier than tellurium, r²SCAN's split-off energies were typically 5% under the measured ones (in Carrier and Wei, arXiv:cond-mat/0403409), while its gaps are usually too narrow, and its spin splittings have had only one test against measurement (Sakano et al., arXiv:1205.3005)."}, "notes": ["The bands, and so the gap, were made self-consistent with spin–orbit coupling, with no atom moved.", "The crystal has an inversion, which with time reversal keeps every level twofold, so no band's spins are split.", "The remaining notes are on the crystal's structure and ground state.", "The gap of a halide in r²SCAN+rVV10 is typically 25 to 35% too narrow, by our tests."], "caution": "Some of these results are doubtful; see the notes after them.", "values": {"r²SCAN_gap_without_the_coupling_eV": 4.19, "r²SCAN_gap_with_the_coupling_eV": 4.16, "valence_top_at": "Γ", "conduction_bottom_at": "Γ", "valence_spin_splitting_meV": 0, "valence_spin_splitting_coefficient_α_eV_Å": 0, "conduction_spin_splitting_meV": 0, "conduction_spin_splitting_coefficient_α_eV_Å": 0}, "structure": {"cell": {"a": 9.035, "c": 15.183}, "sites": [["Cs", "4a", 0, 0, 0.25], ["Cs", "8h", 0.156, 0.656, 0], ["Cd", "4b", 0, 0.5, 0.25], ["Cl", "4c", 0, 0, 0], ["Cl", "16l", 0.1532, 0.6532, 0.3479]], "relaxed_in": "r²SCAN+rVV10", "starting_structure": "a calculated one from the Materials Cloud three-dimensional crystals database, as copied in the data set Massive Atomic Diversity"}, "ground_state": {"method": "r²SCAN+rVV10", "program": "dft", "energy_above_hull_meV_per_atom": 28, "magnetic_order": "none"}, "notes_on_the_results": {"notes": ["Without the coupling, the valence edge at Γ has three levels within 93 meV. With it, the second pair of levels there lies 33 meV lower than the first, and the third 136 meV lower. The closest fit to one threefold level has a split-off energy of 79 meV. That doesn't count as a value, since without the coupling another level lies only 117 meV beyond them, and may be among those pairs.", "Without the coupling, the conduction edge isn't a threefold level that lies clear of the other bands, so it gets no split-off energy."]}, "run_times": {"this_property": ["r²SCAN single point, 2 runs (18 atoms): 10 s (16 k-points) and 22 s (75 k-points) on 4 vCPUs (AMD EPYC).", "r²SCAN single point with band energies (18 atoms, 16 k-points, bands at 37 k-points): 17 s on 16 vCPUs (AMD EPYC).", "r²SCAN single point with band energies (18 atoms, 16 k-points, bands at 17 k-points): 17 s on 4 vCPUs (AMD EPYC).", "r²SCAN+SOC single point with band energies (18 atoms, 16 k-points, with a search for the band edges over many further k-points): 27 s on 16 vCPUs (AMD EPYC).", "Together these used 15 vCPU-minutes."]}}